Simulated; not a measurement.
{"formula": "Ca2MgSbN", "space_group": "P4/mmm", "property": "Seebeck coefficient against doping and temperature", "of": {"carriers": "holes"}, "method": {"name": "Boltzmann equation at a constant relaxation time, on r²SCAN's bands with spin–orbit coupling", "program": "The DFT code and BoltzTraP2 26.3.1", "known_error": "In our tests on six undoped semimetals at 300 K, it had the wrong sign in four, and missed the measured coefficients by 9 to 177 μV/K. In later tests with the DFT code on ScAs and WSi₂, whose bands overlap by over 1 eV, it had the right signs, and missed their small coefficients by up to 7 μV/K. In our tests on 18 doped crystals with gaps under 1 eV in r²SCAN, it missed 76 measured coefficients by 24 μV/K in the median, and nine in ten by under 100."}, "notes": ["BoltzTraP2 interpolated the bands from 211 k-points that symmetry leaves distinct, and misses further points near the edges by about 1 meV.", "Each mass is that of one parabolic band with as many holes and the same conductivity or Seebeck coefficient. Those are of the holes alone, and count the undoped crystal's own among them.", "The values without an axis are for grains of all orientations side by side.", "While one sign of carrier conducts, the coefficient depends on how the relaxation time changes with energy, and not on its length. The second set of values has scattering in proportion to the density of states, which in doped crystals missed measurements by more, nearly always falling short, and sometimes had the wrong sign.", "Doping only moves the Fermi level in the static crystal's bands, which is crude at 10²¹ per cm³. Phonon drag and polarons are left out, and whether the crystal can be so doped or so heated isn't calculated."], "caution": "Some of these results are doubtful; see the notes after them.", "values": {"net_doping_per_cm3": [1e+18, 1e+19, 1e+20, 1e+21], "seebeck_coefficient_microvolt_per_K": {"300 K": [76, 154, 44, null], "600 K": [37, 91, 89, null], "900 K": [24, 52, 117, null]}, "seebeck_coefficient_with_scattering_by_density_of_states_microvolt_per_K": {"300 K": [-18, 83, 20, null], "600 K": [-3, 28, 42, null], "900 K": [-9, 4, 45, null]}, "seebeck_coefficient_by_axis_microvolt_per_K": {"a": {"300 K": [-41, 117, 36, null], "600 K": [-71, -13, 82, null], "900 K": [-74, -49, 98, null]}, "c": {"300 K": [184, 172, 48, null], "600 K": [137, 160, 92, null], "900 K": [113, 130, 125, null]}}, "conductivity_over_relaxation_time_1e18_per_ohm_m_s": {"300 K": [0.83, 1.8, 11, null], "600 K": [2.6, 2.9, 10, null], "900 K": [4.6, 4.7, 9.8, null]}, "conductivity_over_relaxation_time_by_axis_1e18_per_ohm_m_s": {"a": {"300 K": [0.59, 0.9, 4.4, null], "600 K": [1.9, 1.7, 4.2, null], "900 K": [3.3, 3.1, 4.3, null]}, "c": {"300 K": [1.3, 3.6, 24, null], "600 K": [4.0, 5.2, 22, null], "900 K": [7.2, 8.0, 21, null]}}, "undoped_seebeck_coefficient_microvolt_per_K": {"300 K": 40, "600 K": 30, "900 K": 21}, "undoped_seebeck_coefficient_with_scattering_by_density_of_states_microvolt_per_K": {"300 K": -32, "600 K": -7, "900 K": -10}, "undoped_seebeck_coefficient_by_axis_microvolt_per_K": {"a": {"300 K": -73, "600 K": -77, "900 K": -76}, "c": {"300 K": 164, "600 K": 132, "900 K": 110}}, "undoped_conductivity_over_relaxation_time_1e18_per_ohm_m_s": {"300 K": 0.8, "600 K": 2.6, "900 K": 4.6}, "undoped_conductivity_over_relaxation_time_by_axis_1e18_per_ohm_m_s": {"a": {"300 K": 0.63, "600 K": 1.9, "900 K": 3.3}, "c": {"300 K": 1.1, "600 K": 3.9, "900 K": 7.2}}, "undoped_carriers_of_each_sign_per_cm3": {"300 K": 2.3e+18, "600 K": 1e+19, "900 K": 2.2e+19}, "fermi_level_below_the_valence_band_top_eV": {"300 K": [-0.03, 0.01, 0.16, null], "600 K": [-0.04, -0.01, 0.14, null], "900 K": [-0.04, -0.02, 0.12, null]}, "conductivity_mass_in_electron_masses": {"300 K": [0.16, 0.17, 0.26, null], "600 K": [0.21, 0.21, 0.28, null], "900 K": [0.26, 0.26, 0.31, null]}, "seebeck_mass_in_electron_masses": {"300 K": [0.39, 0.38, 0.32, null], "600 K": [0.36, 0.36, 0.35, null], "900 K": [0.37, 0.37, 0.39, null]}, "highest_power_factor_over_relaxation_time_1e10_W_per_m_K2_s": {"300 K": 4.8, "600 K": 8.9, "900 K": 20}, "doping_at_that_power_factor_per_cm3": {"300 K": 2e+19, "600 K": 8e+20, "900 K": 9e+20}, "seebeck_coefficient_at_that_power_factor_microvolt_per_K": {"300 K": 133, "600 K": 46, "900 K": 68}, "with_a_coefficient_of_at_least_100_microvolt_per_K": {"highest_power_factor_over_relaxation_time_1e10_W_per_m_K2_s": {"600 K": 8.6, "900 K": 15}, "doping_at_that_power_factor_per_cm3": {"600 K": 7e+19, "900 K": 2e+20}, "seebeck_coefficient_at_that_power_factor_microvolt_per_K": {"600 K": 107, "900 K": 101}}, "gap_of_these_bands_eV": 0.03}, "structure": {"cell": {"a": 4.897, "c": 4.31}, "sites": [["Ca", "2e", 0, 0.5, 0.5], ["Mg", "1a", 0, 0, 0], ["Sb", "1c", 0.5, 0.5, 0], ["N", "1b", 0, 0, 0.5]], "relaxed_in": "r²SCAN", "starting_structure": "a calculated one from the Alexandria database"}, "ground_state": {"method": "r²SCAN", "program": "dft", "energy_above_hull_meV_per_atom": 34, "magnetic_order": "none"}, "notes_on_the_results": {"notes": ["The undoped crystal's own electrons and holes change the coefficient by 10 μV/K or more up to 10¹⁹ per cm³ at 300 K, up to 10¹⁹ at 600 K and up to 10²⁰ at 900 K, and the second set's often at heavier doping and lower temperature too. Those values hang on the gap, and on giving electrons and holes the same relaxation time. r²SCAN usually makes a gap too narrow. HSE06 gives these bands a gap of 0.05 eV.", "The bands have a gap of 0.03 eV, against a gap or overlap of under 0.05 eV without spin–orbit coupling. A narrow gap or an overlap can change much with the method, and these results with it.", "Within 0.3 eV of their top, the valence bands have maxima at a point near k = (0.08, 0, 0) (one valley). Here k is in the reciprocal axes of the conventional cell. Valleys with a barrier of under 15 meV between them count as one.", "If the real crystal has a gap, even HSE06 may leave it too narrow or closed, since the structure was relaxed without one, which can move the bonds that set it.", "The undoped values hang on the gap, and the coefficient above all on the assumption that electrons and holes have the same relaxation time. At 300, 600 and 900 K the two sets disagree even in its sign, so the bands alone don't settle it.", "A null Seebeck coefficient at one doping is where the Fermi level would lie over 0.5 eV beyond the gap, which wasn't calculated.", "The highest power factor is sought among the dopings of 10¹⁷ to 10²¹ per cm³ that give the coefficient the carriers' own sign, and leave the Fermi level within 0.5 eV of the gap. At 600 and 900 K it is still rising at one of those limits. At 600 and 900 K its coefficient is under 100 μV/K in size, so the carriers' own conduction of heat would leave a poor thermoelectric.", "The remaining notes are on the crystal's structure and ground state.", "The ground state's bands, in r²SCAN, touch or overlap only slightly, and that functional can close a real gap."]}, "run_times": {"this_property": ["r²SCAN+SOC single point with band energies, 2 runs (5 atoms, 180 k-points): 17 s (bands at 48 k-points) and 18 s (bands at 41 k-points) on 4 vCPUs.", "r²SCAN+SOC single point with band energies, 2 runs (5 atoms, 180 k-points): 7 s (bands at 69 k-points) and 13 s (bands at 81 k-points) on 16 vCPUs (AMD EPYC).", "BoltzTraP2, band interpolation and Boltzmann transport (5 atoms, 4 bands, 211 irreducible k-points): 9 s on 4 vCPUs (Intel Xeon).", "BoltzTraP2, band interpolation and search for valleys (5 atoms, 4 bands, 211 irreducible k-points): 10 s on 4 vCPUs (Intel Xeon).", "Together these used 8.9 vCPU-minutes."]}}